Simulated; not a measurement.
{"series": "Responses to fields and strains: Wurtzites with 3 Mg on cation sites and 1 anion vacancy, in a cell of 48 formula units, stress-free", "what_changes": "the host", "about": "These values are gathered from the members' own records, and the series may have further members that aren't given here. A pair of members is compared in the methods that have both. The methods disagree on it if two put it in opposite orders, each by more than any stated margin, and it's otherwise too close to tell if one is within that margin. Signs are counted likewise. A percentage is null where the mean size is within the margin. Agreement between methods doesn't show that they're right.", "quantities": [{"quantity": "the wurtzite phase's static permittivity along c", "methods_and_checks": [{"for": ["AlN", "Al0.75Sc0.25N", "Al0.67Sc0.33N"], "about": "DFT, for one domain at 0 K, from structures that the learned potential PET-MAD proposed. Each functional has its own relaxations. Against measurements, the static permittivity of stress-free cells in r²SCAN+rVV10 had errors of −35 to +15% (9 values) in AlN and its alloys."}, {"for": ["GaN"], "about": "DFT, for one domain at 0 K, from structures that the learned potential PET-MAD proposed. Each functional has its own relaxations. Against measurements, the static permittivity of stress-free cells in r²SCAN+rVV10 had errors of +0 to +1% (2 values) in GaN."}], "members": [{"member": "AlN", "r²SCAN+rVV10": 9.35, "r²SCAN": 9.35, "PBEsol": 10.08, "LDA": 9.8, "HSE06": 9.24}, {"member": "GaN", "r²SCAN+rVV10": 10.79, "r²SCAN": 10.82, "PBEsol": 11.54, "LDA": 11.06, "HSE06": 10.32}, {"member": "Al0.75Sc0.25N", "r²SCAN+rVV10": 12.82, "r²SCAN": 12.79, "PBEsol": 13.81, "LDA": 13.59, "HSE06": 12.6}, {"member": "Al0.67Sc0.33N", "r²SCAN+rVV10": 13.4, "r²SCAN": 13.33, "PBEsol": 14.56, "LDA": 14.45, "HSE06": 13.15}], "agreement": {"margin": 0.05, "all methods": {"on_each_member's_sign": {"agree": 4, "disagree": 0}, "on_each_pair's_order": {"agree": 6, "disagree": 0}}, "r²SCAN against r²SCAN+rVV10": {"on_each_member's_sign": {"agree": 4, "disagree": 0}, "on_each_pair's_order": {"agree": 6, "disagree": 0}, "mean_difference": -0.0175, "mean_absolute_difference_as_percent_of_the_mean_size": 0.3, "mean_absolute_difference_in_changes_between_members_as_percent_of_their_mean_size": 2.3}, "PBEsol against r²SCAN+rVV10": {"on_each_member's_sign": {"agree": 4, "disagree": 0}, "on_each_pair's_order": {"agree": 6, "disagree": 0}, "mean_difference": 0.908, "mean_absolute_difference_as_percent_of_the_mean_size": 7.8, "mean_absolute_difference_in_changes_between_members_as_percent_of_their_mean_size": 10.8}, "LDA against r²SCAN+rVV10": {"on_each_member's_sign": {"agree": 4, "disagree": 0}, "on_each_pair's_order": {"agree": 6, "disagree": 0}, "mean_difference": 0.635, "mean_absolute_difference_as_percent_of_the_mean_size": 5.5, "mean_absolute_difference_in_changes_between_members_as_percent_of_their_mean_size": 18.8}, "HSE06 against r²SCAN+rVV10": {"on_each_member's_sign": {"agree": 4, "disagree": 0}, "on_each_pair's_order": {"agree": 6, "disagree": 0}, "mean_difference": -0.262, "mean_absolute_difference_as_percent_of_the_mean_size": 2.3, "mean_absolute_difference_in_changes_between_members_as_percent_of_their_mean_size": 7.8}}}, {"quantity": "the wurtzite phase's e33, in C/m²", "methods_and_checks": [{"for": ["AlN", "Al0.75Sc0.25N", "Al0.67Sc0.33N"], "about": "DFT, for one domain at 0 K, from structures that the learned potential PET-MAD proposed. Each functional has its own relaxations. Against measurements, the constants e of stress-free cells in r²SCAN+rVV10 had errors of −13 to +24% (14 values) in AlN and its alloys."}, {"for": ["GaN"], "about": "DFT, for one domain at 0 K, from structures that the learned potential PET-MAD proposed. Each functional has its own relaxations. This quantity wasn't checked against measurements in GaN."}], "members": [{"member": "AlN", "r²SCAN+rVV10": 1.63, "r²SCAN": 1.57, "PBEsol": 1.7, "LDA": 1.76, "HSE06": 1.62}, {"member": "GaN", "r²SCAN+rVV10": 0.86, "r²SCAN": 0.8, "PBEsol": 0.82, "LDA": 0.88, "HSE06": 0.84}, {"member": "Al0.75Sc0.25N", "r²SCAN+rVV10": 2.42, "r²SCAN": 2.35, "PBEsol": 2.56, "LDA": 2.69, "HSE06": 2.42}, {"member": "Al0.67Sc0.33N", "r²SCAN+rVV10": 2.67, "r²SCAN": 2.56, "PBEsol": 2.86, "LDA": 3.05, "HSE06": 2.66}], "agreement": {"margin": 0.015, "all methods": {"on_each_member's_sign": {"agree": 4, "disagree": 0}, "on_each_pair's_order": {"agree": 6, "disagree": 0}}, "r²SCAN against r²SCAN+rVV10": {"on_each_member's_sign": {"agree": 4, "disagree": 0}, "on_each_pair's_order": {"agree": 6, "disagree": 0}, "mean_difference": -0.075, "mean_absolute_difference_as_percent_of_the_mean_size": 4.0, "mean_absolute_difference_in_changes_between_members_as_percent_of_their_mean_size": 2.6}, "PBEsol against r²SCAN+rVV10": {"on_each_member's_sign": {"agree": 4, "disagree": 0}, "on_each_pair's_order": {"agree": 6, "disagree": 0}, "mean_difference": 0.09, "mean_absolute_difference_as_percent_of_the_mean_size": 5.8, "mean_absolute_difference_in_changes_between_members_as_percent_of_their_mean_size": 12.2}, "LDA against r²SCAN+rVV10": {"on_each_member's_sign": {"agree": 4, "disagree": 0}, "on_each_pair's_order": {"agree": 6, "disagree": 0}, "mean_difference": 0.2, "mean_absolute_difference_as_percent_of_the_mean_size": 10.6, "mean_absolute_difference_in_changes_between_members_as_percent_of_their_mean_size": 19.6}, "HSE06 against r²SCAN+rVV10": {"on_each_member's_sign": {"agree": 4, "disagree": 0}, "on_each_pair's_order": {"agree": 6, "disagree": 0}, "mean_difference": -0.01, "mean_absolute_difference_as_percent_of_the_mean_size": 0.5, "mean_absolute_difference_in_changes_between_members_as_percent_of_their_mean_size": 1.0}}}, {"quantity": "the wurtzite phase's d33 with its plane clamped, in pm/V", "methods_and_checks": [{"for": ["AlN", "Al0.75Sc0.25N", "Al0.67Sc0.33N"], "about": "DFT, for one domain at 0 K, from structures that the learned potential PET-MAD proposed. Each functional has its own relaxations. Against measurements, the constants d of stress-free cells in r²SCAN+rVV10 had errors of −22 to +28% (9 values) in AlN and its alloys."}, {"for": ["GaN"], "about": "DFT, for one domain at 0 K, from structures that the learned potential PET-MAD proposed. Each functional has its own relaxations. This quantity wasn't checked against measurements in GaN."}], "members": [{"member": "AlN", "r²SCAN+rVV10": 4.82, "r²SCAN": 4.66, "PBEsol": 5.51, "LDA": 5.43, "HSE06": 4.82}, {"member": "GaN", "r²SCAN+rVV10": 2.36, "r²SCAN": 2.22, "PBEsol": 2.38, "LDA": 2.39, "HSE06": 2.29}, {"member": "Al0.75Sc0.25N", "r²SCAN+rVV10": 11.06, "r²SCAN": 10.6, "PBEsol": 13.15, "LDA": 13.45, "HSE06": 11.14}, {"member": "Al0.67Sc0.33N", "r²SCAN+rVV10": 14.8, "r²SCAN": 13.86, "PBEsol": 18.2, "LDA": 19.29, "HSE06": 14.74}], "agreement": {"margin": 0.05, "all methods": {"on_each_member's_sign": {"agree": 4, "disagree": 0}, "on_each_pair's_order": {"agree": 6, "disagree": 0}}, "r²SCAN against r²SCAN+rVV10": {"on_each_member's_sign": {"agree": 4, "disagree": 0}, "on_each_pair's_order": {"agree": 6, "disagree": 0}, "mean_difference": -0.425, "mean_absolute_difference_as_percent_of_the_mean_size": 5.1, "mean_absolute_difference_in_changes_between_members_as_percent_of_their_mean_size": 6.2}, "PBEsol against r²SCAN+rVV10": {"on_each_member's_sign": {"agree": 4, "disagree": 0}, "on_each_pair's_order": {"agree": 6, "disagree": 0}, "mean_difference": 1.55, "mean_absolute_difference_as_percent_of_the_mean_size": 18.8, "mean_absolute_difference_in_changes_between_members_as_percent_of_their_mean_size": 26.5}, "LDA against r²SCAN+rVV10": {"on_each_member's_sign": {"agree": 4, "disagree": 0}, "on_each_pair's_order": {"agree": 6, "disagree": 0}, "mean_difference": 1.88, "mean_absolute_difference_as_percent_of_the_mean_size": 22.8, "mean_absolute_difference_in_changes_between_members_as_percent_of_their_mean_size": 34.8}, "HSE06 against r²SCAN+rVV10": {"on_each_member's_sign": {"agree": 4, "disagree": 0}, "on_each_pair's_order": {"agree": 6, "disagree": 0}, "mean_difference": -0.0125, "mean_absolute_difference_as_percent_of_the_mean_size": 0.6, "mean_absolute_difference_in_changes_between_members_as_percent_of_their_mean_size": 1.2}}}, {"quantity": "the wurtzite phase's thickness coupling kt², in %", "methods_and_checks": [{"for": ["AlN", "Al0.75Sc0.25N", "Al0.67Sc0.33N"], "about": "DFT, for one domain at 0 K, from structures that the learned potential PET-MAD proposed. Each functional has its own relaxations. Against measurements, the coupling of stress-free cells in r²SCAN+rVV10 had errors of −4 to +94% (7 values) in AlN and its alloys."}, {"for": ["GaN"], "about": "DFT, for one domain at 0 K, from structures that the learned potential PET-MAD proposed. Each functional has its own relaxations. This quantity wasn't checked against measurements in GaN."}], "members": [{"member": "AlN", "r²SCAN+rVV10": 8.6, "r²SCAN": 8.1, "PBEsol": 9.5, "LDA": 9.9, "HSE06": 8.7}, {"member": "GaN", "r²SCAN+rVV10": 2.1, "r²SCAN": 1.8, "PBEsol": 1.9, "LDA": 2.1, "HSE06": 2.1}, {"member": "Al0.75Sc0.25N", "r²SCAN+rVV10": 19.1, "r²SCAN": 18.0, "PBEsol": 21.6, "LDA": 23.1, "HSE06": 19.5}, {"member": "Al0.67Sc0.33N", "r²SCAN+rVV10": 25.0, "r²SCAN": 23.1, "PBEsol": 28.8, "LDA": 31.5, "HSE06": 25.2}], "agreement": {"margin": 0.15, "all methods": {"on_each_member's_sign": {"agree": 4, "disagree": 0}, "on_each_pair's_order": {"agree": 6, "disagree": 0}}, "r²SCAN against r²SCAN+rVV10": {"on_each_member's_sign": {"agree": 4, "disagree": 0}, "on_each_pair's_order": {"agree": 6, "disagree": 0}, "mean_difference": -0.95, "mean_absolute_difference_as_percent_of_the_mean_size": 6.9, "mean_absolute_difference_in_changes_between_members_as_percent_of_their_mean_size": 6.8}, "PBEsol against r²SCAN+rVV10": {"on_each_member's_sign": {"agree": 4, "disagree": 0}, "on_each_pair's_order": {"agree": 6, "disagree": 0}, "mean_difference": 1.75, "mean_absolute_difference_as_percent_of_the_mean_size": 13.5, "mean_absolute_difference_in_changes_between_members_as_percent_of_their_mean_size": 17.2}, "LDA against r²SCAN+rVV10": {"on_each_member's_sign": {"agree": 4, "disagree": 0}, "on_each_pair's_order": {"agree": 6, "disagree": 0}, "mean_difference": 2.95, "mean_absolute_difference_as_percent_of_the_mean_size": 21.5, "mean_absolute_difference_in_changes_between_members_as_percent_of_their_mean_size": 28.0}, "HSE06 against r²SCAN+rVV10": {"on_each_member's_sign": {"agree": 4, "disagree": 0}, "on_each_pair's_order": {"agree": 6, "disagree": 0}, "mean_difference": 0.175, "mean_absolute_difference_as_percent_of_the_mean_size": 1.3, "mean_absolute_difference_in_changes_between_members_as_percent_of_their_mean_size": 1.6}}}, {"quantity": "the wurtzite phase's C33, in GPa", "methods_and_checks": [{"for": ["AlN", "Al0.75Sc0.25N", "Al0.67Sc0.33N"], "about": "DFT, for one domain at 0 K, from structures that the learned potential PET-MAD proposed. Each functional has its own relaxations. Against measurements, the stiffness of stress-free cells in r²SCAN+rVV10 had errors of −16 to +14% (19 values) in AlN and its alloys."}, {"for": ["GaN"], "about": "DFT, for one domain at 0 K, from structures that the learned potential PET-MAD proposed. Each functional has its own relaxations. Against measurements, the stiffness of stress-free cells in r²SCAN+rVV10 had errors of −2 to +5% (5 values) in GaN."}], "members": [{"member": "AlN", "r²SCAN+rVV10": 337.0, "r²SCAN": 338.0, "PBEsol": 309.0, "LDA": 324.0, "HSE06": 336.0}, {"member": "GaN", "r²SCAN+rVV10": 366.0, "r²SCAN": 362.0, "PBEsol": 345.0, "LDA": 369.0, "HSE06": 364.0}, {"member": "Al0.75Sc0.25N", "r²SCAN+rVV10": 219.0, "r²SCAN": 221.0, "PBEsol": 195.0, "LDA": 200.0, "HSE06": 218.0}, {"member": "Al0.67Sc0.33N", "r²SCAN+rVV10": 181.0, "r²SCAN": 185.0, "PBEsol": 157.0, "LDA": 158.0, "HSE06": 181.0}], "agreement": {"margin": 1.5, "all methods": {"on_each_member's_sign": {"agree": 4, "disagree": 0}, "on_each_pair's_order": {"agree": 6, "disagree": 0}}, "r²SCAN against r²SCAN+rVV10": {"on_each_member's_sign": {"agree": 4, "disagree": 0}, "on_each_pair's_order": {"agree": 6, "disagree": 0}, "mean_difference": 0.75, "mean_absolute_difference_as_percent_of_the_mean_size": 1.0, "mean_absolute_difference_in_changes_between_members_as_percent_of_their_mean_size": 3.7}, "PBEsol against r²SCAN+rVV10": {"on_each_member's_sign": {"agree": 4, "disagree": 0}, "on_each_pair's_order": {"agree": 6, "disagree": 0}, "mean_difference": -24.2, "mean_absolute_difference_as_percent_of_the_mean_size": 8.8, "mean_absolute_difference_in_changes_between_members_as_percent_of_their_mean_size": 3.1}, "LDA against r²SCAN+rVV10": {"on_each_member's_sign": {"agree": 4, "disagree": 0}, "on_each_pair's_order": {"agree": 6, "disagree": 0}, "mean_difference": -13.0, "mean_absolute_difference_as_percent_of_the_mean_size": 5.3, "mean_absolute_difference_in_changes_between_members_as_percent_of_their_mean_size": 12.5}, "HSE06 against r²SCAN+rVV10": {"on_each_member's_sign": {"agree": 4, "disagree": 0}, "on_each_pair's_order": {"agree": 6, "disagree": 0}, "mean_difference": -1.0, "mean_absolute_difference_as_percent_of_the_mean_size": 0.4, "mean_absolute_difference_in_changes_between_members_as_percent_of_their_mean_size": 0.9}}}]}